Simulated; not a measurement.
{"formula": "BaSrMgAsP", "space_group": "Cmc2_1", "property": "spin–orbit splittings at the band edges", "method": {"name": "r²SCAN with spin–orbit coupling", "program": "dft", "known_error": "In our tests on 11 semiconductors with no atom heavier than tellurium, r²SCAN's split-off energies were typically 5% under the measured ones (in Carrier and Wei, arXiv:cond-mat/0403409), while its gaps are usually too narrow, and its spin splittings have had only one test against measurement (Sakano et al., arXiv:1205.3005)."}, "notes": ["The bands, and so the gap, were made self-consistent with spin–orbit coupling, with no atom moved.", "Coordinates of k are in the reciprocal axes of the conventional cell.", "The remaining notes are on the crystal's structure and ground state.", "The gap in r²SCAN+rVV10 is typically 20 to 30% too narrow, by our tests."], "values": {"r²SCAN_gap_without_the_coupling_eV": 1.33, "r²SCAN_gap_with_the_coupling_eV": 1.3, "valence_top_at": "near k = (0.01, 0.01, 0)", "conduction_bottom_at": "zone-boundary point k = (0, 1, 0)", "valence_spin_splitting_meV": 5, "valence_spin_splitting_coefficient_α_eV_Å": 0.27, "conduction_spin_splitting_meV": 0, "conduction_spin_splitting_coefficient_α_eV_Å": "under 0.05"}, "structure": {"cell": {"a": 4.392, "b": 16.249, "c": 8.208}, "sites": [["Ba", "4a", 0, 0.0529, 0], ["Sr", "4a", 0, 0.2043, 0.3456], ["Mg", "4a", 0, 0.4018, 0.1406], ["As", "4a", 0, 0.4423, 0.8102], ["P", "4a", 0, 0.1774, 0.708]], "relaxed_in": "r²SCAN+rVV10", "starting_structure": "a calculated one from the Open Quantum Materials Database"}, "ground_state": {"method": "r²SCAN+rVV10", "program": "dft", "energy_above_hull_meV_per_atom": 46, "magnetic_order": "none"}, "notes_on_the_results": {"notes": ["Without the coupling, neither edge is a threefold level that lies clear of the other bands, so no split-off energy is given.", "Spins at the valence edge: the band's two branches lie 5.4 meV apart. The edge lies 0.010 Å⁻¹ from Γ, where time reversal makes them meet, and 1.0 meV higher than the band there. Near Γ they part by 2αk, with a linear coefficient α of 0.27 eV Å along [1 0 0] and next to nothing across it. The spins keep mostly to one axis, along [0 1 0]. Their component along it makes up 100% of their squared length, with each direction of k weighted by its splitting squared. Rashba's pattern makes up 49% of the spins' squared length, with the same weights.", "Spins at the conduction edge: the band's two branches lie within 1 meV of each other. Near the zone-boundary point k = (0, 1, 0) they have no splitting that is linear in k, or one with a coefficient under 0.05 eV Å. The fit gives about 0.045, which is too small to be resolved here."]}, "run_times": {"this_property": ["r²SCAN single point, 2 runs (10 atoms): 11 s (40 k-points) and 22 s (144 k-points) on 4 vCPUs (AMD EPYC).", "r²SCAN single point with band energies, 2 runs (10 atoms, 40 k-points): 13 s (bands at 8 k-points) and 26 s (bands at 45 k-points) on 4 vCPUs (AMD EPYC).", "r²SCAN+SOC single point with band energies (10 atoms, 40 k-points, with a search for the band edges over many further k-points): 39 s on 16 vCPUs (AMD EPYC).", "Together these used 15 vCPU-minutes."]}}